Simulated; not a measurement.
{"formula": "NaVO2F2", "space_group": "P2_1", "property": "point defect", "of": {"defect": "Si on V's site"}, "method": {"name": "HSE06 supercell at one k-point, with the atoms held where r²SCAN left them after a search in PBEsol, and corrected for its size", "program": "VASP 6.6.1, with our DFT code for the band gap and the permittivities, and pydefect 0.10.1 for the correction"}, "notes": ["Charges from +3 to −1 were calculated, in a supercell of 72 atoms whose images lie 9.5 Å apart. There, at one mean-value k-point, away from Γ, VASP relaxed 16 defect structures with PBEsol, and then, with r²SCAN, the best at each charge that the defect held. A relaxation stops, often at its first step in the second functional, once it is predicted to gain under 4 meV more in the first or 8 meV in the second, and that gain is counted. One that runs out of steps may have up to 50 meV left. The size correction (after Kumagai and Oba) uses a static permittivity of 6 to 23 by axis.", "This Si has no valence electron left to give once the defect's charge is −1, so at +1 the further holes are on the host's atoms. Only the nearest neighbours are listed, so longer bonds may be left out.", "In such a compound of V, HSE06's gap may be too wide as well as too narrow, and the levels' depths err with it.", "The remaining notes are on the crystal's structure and ground state.", "In a chromate or an alkali metal's vanadate, the gap in r²SCAN can be too wide, as four were by 15 to 23% in our tests."], "caution": "Some of these results are doubtful; see the notes after them.", "values": {"host_band_gap_eV": 3.86, "stable_charges": [2, 1, 0, -1], "transition_levels": [{"charges": "+2/+1", "above_valence_band_eV": 1.62, "below_conduction_band_eV": 2.24}, {"charges": "+1/0", "above_valence_band_eV": 2.04, "below_conduction_band_eV": 1.82}, {"charges": "0/-1", "above_valence_band_eV": 2.91, "below_conduction_band_eV": 0.95}]}, "structure": {"cell": {"a": 6.38, "b": 3.532, "c": 7.151, "beta": 109.55}, "sites": [["Na", "2a", 0.1294, 0, 0.2143], ["V", "2a", 0.3638, 0.0394, 0.7854], ["O", "2a", 0.2162, 0.0427, 0.5582], ["O", "2a", 0.4065, 0.5116, 0.8598], ["F", "2a", 0.1237, 0.9988, 0.8873], ["F", "2a", 0.3587, 0.4985, 0.2423]], "relaxed_in": "r²SCAN", "starting_structure": "a measured one from the Crystallography Open Database"}, "ground_state": {"method": "r²SCAN", "program": "our DFT code", "energy_above_hull_meV_per_atom": 0, "magnetic_order": "none"}, "notes_on_the_results": {"notes": ["VASP then ran HSE06 on four of the defect's structures and on the perfect cell, with the atoms held. Those are the states that were stable in r²SCAN or might become so, and the hybrid hasn't tested any other charge. The valence-band top is the perfect cell's highest level, moved by r²SCAN's step from its k-point to the true top, and the gap of 3.9 eV is HSE06's by our DFT code.", "As the Fermi level rises through the gap, the defect's charge goes from +2 to +1, then 0, then −1. (+2/+1) lies 1.62 eV above the valence-band top and 2.24 eV below the conduction-band bottom. (+1/0) lies 2.04 eV above the valence-band top and 1.82 eV below the conduction-band bottom. (0/−1) lies 2.91 eV above the valence-band top and 0.95 eV below the conduction-band bottom.", "Counting from the valence-band top, the study from r²SCAN's energies, in the same gap, has (+2/+1) at 1.42 eV; (+1/0) at 1.76 eV; (0/−1) at 2.73 eV.", "At a charge of −1, it has 3 O at 1.56 to 1.78 Å and 2 F at 1.73 to 1.78 Å, where V had 3 O at 1.58 to 1.93 Å and 2 F at 1.85 to 1.91 Å. At a charge of 0, with one unpaired electron and 88% of the atoms' spin on one O, it has 4 O at 1.70 to 1.84 Å and 2 F at 1.73 to 1.77 Å, where V had 3 O at 1.58 to 1.93 Å and 2 F at 1.85 to 1.91 Å, and lies 0.3 Å off the site. At a charge of +1, it has 4 O at 1.67 to 1.83 Å and 2 F at 1.72 to 1.75 Å, where V had 2 O at 1.58 to 1.74 Å and 2 F at 1.85 to 1.91 Å, and lies 0.4 Å off the site, and one O atom has moved 0.8 Å off its site, and two O have formed a bond of 1.51 Å. At a charge of +2, with one unpaired electron and 94% of the atoms' spin on two O, it has 4 O at 1.63 to 1.90 Å and 2 F at 1.70 Å, where V had 2 O at 1.58 to 1.74 Å and 2 F at 1.85 to 1.91 Å, and lies 0.5 Å off the site, and 2 O atoms have moved 0.6 to 0.8 Å off their sites, and two O have formed a bond of 1.36 Å.", "At a charge of 0, HSE06 leaves a force of 1.4 eV/Å, net of any in the perfect cell, on an atom, so that state might gain up to some tenths of an eV by relaxing.", "Not every starting structure settled in the search for a distortion that traps a hole at a charge of −1, so a lower state at a charge of 0 may have been missed."], "on_the_method": {"known_error": "Only two deep acceptors' levels were checked, which were 0.06 and 0.13 eV deeper than measured."}}, "run_times": {"this_property": ["Our DFT code, r²SCAN single point (12 atoms, 60 k-points): 9 s on 4 vCPUs (AMD EPYC).", "Our DFT code, HSE06 single point with band energies (12 atoms, 60 k-points, bands at 4 k-points): 59 s on 16 vCPUs (AMD EPYC).", "Our DFT code, r²SCAN single point with band energies (12 atoms, 128 k-points, bands at 4 k-points): 13 s on 4 vCPUs (AMD EPYC).", "Our DFT code, r²SCAN DFPT Γ-point phonons, permittivity and Born charges with their ground state (12 atoms, 60 k-points, further k-points of its own for the field's response): 30 s on 16 vCPUs (AMD EPYC).", "pydefect, finite-size charge corrections, 30 runs: 2 to 4 s each on 4 vCPUs, summing to 91 s.", "Its runs, timed or not, include those on the perfect crystal, and the semilocal search for the defect's structures."]}}